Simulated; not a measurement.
{"formula": "Ag2CuPtO4", "space_group": "P2/m", "property": "phonon spectrum", "method": {"name": "harmonic phonons by finite displacements in r²SCAN", "program": "The DFT code for the forces and phonopy 4.13 for the interpolation, with our own scripts for the force constants and sums", "known_error": "In our tests of r²SCAN on magnetic insulators, mostly with a U, the highest optical frequency at Γ, without any longitudinal shift, was typically 1% from the measured one and at worst 35% (17 crystals), and the entropy, which lacks the spins' part, up to 22% too low (4)."}, "notes": ["The force constants are from frozen waves at 10 distinct wavevectors, on a superlattice that is at least 12 Å across.", "The LO–TO splitting is from Born charges and ε∞ found by perturbation theory with PBEsol+U, on the crystal as relaxed in PBEsol+U, with a U of 7 eV on Cu, so the longitudinal modes and the highest frequency are less sure than the rest.", "The sums over the modes are given whether or not the crystal survives to each temperature, and leave out anharmonicity, thermal expansion and the spins' part.", "An instability between the calculated wavevectors could be missed, as could a weak one to a uniform strain.", "The Debye temperature is that of a Debye spectrum with the same mean frequency, and can lie far from the usual one, which rests on the sound waves.", "Wavevectors q are in the reciprocal axes of the conventional cell.", "The values leave out spin–orbit coupling.", "The remaining notes are on the crystal's structure and ground state.", "r²SCAN can choose the wrong magnetic order, or give one to a crystal that really has none."], "caution": "Some of these results are doubtful; see the notes after them.", "values": {"has_imaginary_modes": null, "highest_frequency_cm-1": 684, "optical_frequencies_at_gamma_cm-1": [33, 41, 57, 68, 112, 126, 157, 159, 228, 259, 290, 390, 405, 530, 560, 563, 577, 582, 618, 640, 673], "frequencies_at_zone_boundary_cm-1": {"q = (0, 1/2, 0)": [11, 50, 91, 100, 108, 129, 144, 165, 171, 177, 203, 246, 271, 317, 431, 469, 517, 523, 527, 538, 592, 600, 618, 684], "q = (0, 1/2, 1/2)": [20, 52, 87, 95, 128, 142, 144, 164, 173, 177, 201, 251, 282, 317, 357, 518, 521, 525, 540, 545, 574, 582, 638, 684], "q = (0, 0, 1/2)": [24, 25, 38, 59, 61, 72, 75, 101, 152, 156, 158, 190, 248, 291, 390, 459, 490, 557, 571, 573, 577, 620, 653, 672], "q = (1/2, 1/2, 1/2)": [26, 48, 88, 100, 126, 140, 149, 149, 153, 179, 201, 245, 282, 335, 386, 504, 505, 527, 556, 578, 595, 607, 608, 676], "q = (1/2, 1/2, 0)": [29, 48, 90, 95, 127, 138, 144, 151, 163, 181, 202, 243, 283, 334, 398, 489, 507, 535, 557, 578, 588, 591, 628, 676], "q = (1/2, 0, 0)": [33, 38, 45, 47, 56, 60, 84, 93, 153, 161, 190, 199, 250, 257, 432, 453, 514, 520, 569, 570, 627, 631, 642, 680], "q = (1/2, 0, 1/2)": [35, 37, 48, 49, 57, 68, 93, 93, 140, 145, 199, 219, 244, 253, 438, 453, 509, 520, 565, 576, 629, 630, 634, 680]}, "dispersion_cm-1": {"(ζ, 0, 0)": {"ζ = 0": [0, 0, 0, 40, 41, 58, 68, 112, 126, 158, 159, 229, 260, 294, 390, 405, 530, 560, 563, 582, 600, 618, 650, 673], "ζ = 1/8*": [9, 14, 33, 42, 49, 58, 68, 93, 141, 152, 169, 225, 255, 291, 398, 409, 528, 558, 562, 581, 603, 620, 649, 674], "ζ = 1/4*": [22, 26, 37, 48, 53, 67, 68, 96, 135, 151, 194, 214, 241, 283, 418, 418, 523, 546, 563, 578, 613, 625, 646, 677], "ζ = 3/8*": [32, 35, 40, 47, 58, 61, 70, 112, 130, 161, 192, 214, 234, 271, 428, 441, 517, 530, 566, 574, 622, 630, 643, 679], "ζ = 1/2": [33, 38, 45, 47, 56, 60, 84, 93, 153, 161, 190, 199, 250, 257, 432, 453, 514, 520, 569, 570, 627, 631, 642, 680]}, "(0, ζ, 0)": {"ζ = 0": [0, 0, 0, 33, 45, 57, 70, 112, 126, 157, 162, 228, 259, 290, 390, 405, 530, 560, 564, 577, 618, 621, 640, 673], "ζ = 1/8": [18, 23, 43, 51, 59, 63, 103, 126, 126, 155, 190, 223, 254, 283, 406, 412, 521, 556, 560, 570, 602, 636, 636, 675], "ζ = 1/4*": [21, 42, 69, 71, 75, 82, 129, 146, 150, 181, 209, 240, 248, 268, 435, 437, 504, 538, 550, 561, 585, 631, 634, 676], "ζ = 3/8*": [15, 49, 86, 96, 99, 112, 138, 154, 161, 190, 220, 244, 253, 298, 439, 459, 510, 524, 540, 541, 582, 619, 621, 681], "ζ = 1/2": [11, 50, 91, 100, 108, 129, 144, 165, 171, 177, 203, 246, 271, 317, 431, 469, 517, 523, 527, 538, 592, 600, 618, 684]}, "(0, 0, ζ)": {"ζ = 0": [0, 0, 0, 38, 41, 63, 68, 112, 126, 157, 159, 235, 259, 297, 390, 405, 530, 560, 563, 577, 582, 618, 656, 673], "ζ = 1/8*": [8, 16, 33, 40, 41, 66, 67, 106, 127, 159, 160, 231, 257, 296, 390, 411, 527, 559, 564, 577, 581, 618, 655, 673], "ζ = 1/4*": [15, 24, 40, 49, 54, 65, 78, 94, 130, 158, 163, 220, 253, 293, 390, 426, 516, 558, 567, 577, 579, 619, 655, 673], "ζ = 3/8*": [21, 25, 39, 58, 62, 63, 81, 96, 140, 156, 162, 202, 249, 292, 390, 446, 501, 557, 569, 575, 577, 620, 654, 672], "ζ = 1/2": [24, 25, 38, 59, 61, 72, 75, 101, 152, 156, 158, 190, 248, 291, 390, 459, 490, 557, 571, 573, 577, 620, 653, 672]}}, "density_of_states": {"bin_width_cm-1": 40, "percent_of_modes": [5, 11, 10, 9, 8, 7, 6, 2, 0, 1, 3, 3, 5, 9, 8, 7, 6, 1]}, "mean_frequency_cm-1": 313, "mean_frequency_by_element_cm-1": {"Ag": 98, "Cu": 208, "Pt": 206, "O": 474}, "debye_temperature_of_the_mean_frequency_K": 601, "widest_gap_cm-1": 22, "branch_groups": [{"branches": 14, "range_cm-1": [0, 335], "kinetic_energy_percent": {"Ag": 42, "Cu": 20, "Pt": 19, "O": 19}}, {"branches": 9, "range_cm-1": [357, 656], "kinetic_energy_percent": {"O": 93}}, {"branches": 1, "range_cm-1": [671, 684], "kinetic_energy_percent": {"O": 97}}], "zero_point_energy_meV_per_atom": 58.3, "vibrational_free_energy_meV_per_atom": {"50 K": 57, "100 K": 54, "200 K": 38, "298 K": 15, "600 K": -94, "1000 K": -295}, "vibrational_entropy_J_per_K_mol_atoms": {"50 K": 4.4, "100 K": 10.1, "200 K": 19.3, "298 K": 26.6, "600 K": 41.8, "1000 K": 54.1}, "isochoric_heat_capacity_J_per_K_mol_atoms": {"50 K": 6.0, "100 K": 10.6, "200 K": 16.4, "298 K": 19.8, "600 K": 23.3, "1000 K": 24.3}, "isochoric_specific_heat_at_298_K_J_per_g_K": 0.294, "mean_on_site_force_constant_N_per_m": {"Ag": 108, "Cu": 214, "Pt": 707, "O": 240}, "rms_displacement_along_one_axis_at_298_K_Å": null, "rms_displacement_along_one_axis_at_0_K_Å": null, "rms_displacement_by_axis_at_298_K_Å": null}, "structure": {"cell": {"a": 6.395, "b": 3, "c": 6.293, "beta": 119.45}, "sites": [["Ag", "1a", 0, 0, 0], ["Ag", "1d", 0.5, 0, 0], ["Cu", "1c", 0, 0, 0.5], ["Pt", "1h", 0.5, 0.5, 0.5], ["O", "2m", 0.3675, 0, 0.2578], ["O", "2n", 0.2085, 0.5, 0.5423]], "relaxed_in": "r²SCAN", "starting_structure": "a calculated one, made by putting other elements into a structure from the Materials Project or the Crystallography Open Database and relaxing it with the learned potential PET-OMat"}, "ground_state": {"method": "r²SCAN", "program": "dft", "energy_above_hull_meV_per_atom": 0, "magnetic_order": "antiferromagnetic"}, "notes_on_the_results": {"notes": ["No mode is imaginary at the wavevectors that were calculated. Between them the interpolation dips to 11i cm⁻¹ in a few modes, which is probably its own error. Calculated directly at q = (0, 1/8, 0), where it gave 7i, the lowest mode is 18 cm⁻¹.", "The optical frequencies at Γ are without the shift of the longitudinal modes, which takes none above the highest.", "The zone's boundary is listed only where a wave doubles the cell. The softest mode there has 99% of its kinetic energy on Ag. Ag moves furthest.", "The displacements are unsettled and may be far off, and the sums at 50 to 200 K are less sure than the rest, since they rest on the longest waves, which the interpolation makes too soft.", "A mode at Γ or on the zone's boundary is too soft, beside the calculation's noise, to be sure of its frequency or that it's real.", "The forces are those of its calculated antiferromagnetic order at 0 K.", "The dispersion's lines are in the reciprocal axes of the conventional cell, and run from Γ up to the wave that doubles the primitive cell. A point with * is interpolated, which is least sure for the lowest branches, and can make a real mode imaginary. At ζ = 0 the longitudinal modes have their shift for that direction. Here the interpolation may well make the lowest modes too soft.", "The remaining notes are on the crystal's structure and ground state.", "Without a U, the gap in r²SCAN of a compound with moments on an open d shell can be several times too narrow."]}, "run_times": {"this_property": ["r²SCAN single point, 107 runs (spin-polarised): from 22 s (16 atoms, 256 k-points) to 2.5 min (32 atoms, 128 k-points) on 16 vCPUs (AMD EPYC), summing to 2.8 h.", "r²SCAN single point, 7 runs (128 atoms, 32 k-points, spin-polarised): 6.2 to 10 min each on 32 vCPUs (AMD EPYC), summing to 63 min.", "PBEsol+U single point, 4 runs (16 atoms, spin-polarised): from 9 s (3×3×3 k-mesh, light settings) to 17 s (48 k-points) on 4 vCPUs (AMD EPYC), summing to 51 s.", "PBEsol+U single point, 2 runs (16 atoms, spin-polarised): 15 s (6×6×6 k-mesh) and 15 s (180 k-points) on 16 vCPUs (AMD EPYC).", "PBEsol+U search for the lowest filling of the orbitals, 2 runs (16 atoms, 16 k-points, spin-polarised, light settings): 9 to 11 s each on 4 vCPUs (AMD EPYC).", "PBEsol+U relaxation (16 atoms, 96 k-points, spin-polarised, 7 steps): 23 s on 16 vCPUs (AMD EPYC).", "PBEsol+U single point with band energies, 3 runs (16 atoms, 180 k-points, spin-polarised): from 15 s (bands at 36 k-points) to 26 s (bands at 195 k-points) on 16 vCPUs (AMD EPYC), summing to 56 s.", "PBEsol+U DFPT permittivity and Born charges with their ground state (16 atoms, 120 k-points, further k-points of its own for the field's response, spin-polarised): 2.1 min on 16 vCPUs (AMD EPYC).", "phonopy, phonon spectrum and thermal properties from given force constants (8 atoms): 3 s on 4 vCPUs (AMD EPYC).", "phonopy, phonon density of states from given force constants (8 atoms): 2 s on 4 vCPUs (AMD EPYC).", "phonopy, phonon dispersion from given force constants (8 atoms): 2 s on 4 vCPUs (AMD EPYC).", "Together these used 79 vCPU-hours."]}}